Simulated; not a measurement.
{"formula": "BiCuSF2", "space_group": "Cmcm", "property": "electronic permittivity and Born charges", "method": {"name": "HSE06 perturbation theory, with the ions held, on the structure from r²SCAN", "program": "dft", "known_error": "In our tests of HSE06 on 19 crystals without moments, the electronic permittivity was typically 2% from the measured one, and at worst 35% too low."}, "notes": ["The indices and the reflectance, at normal incidence, hold well below the gap and above the vibrations, and the polarisability is by Clausius and Mossotti's relation. A single permittivity is a mean over directions, and the single index and the reflectance follow from the mean electronic permittivity. The principal indices are listed lowest first, and the birefringence is their spread.", "Tensors have x along a and y in the plane of a and b, and a Born tensor is that of the atom at its site's listed position, with a row for each direction of the field.", "The structure's stability wasn't tested in HSE06.", "The values leave out spin–orbit coupling.", "The remaining notes are on the crystal's structure and ground state.", "r²SCAN puts Cu's and Ag's filled d levels too high, so such a compound's gap is typically 1 to 2 eV too narrow, and can close.", "With spin–orbit coupling a gap in r²SCAN is usually too narrow, so it needn't be nearer the real one than the gap without."], "values": {"electronic_permittivity": 4.96, "refractive_index": 2.23, "principal_refractive_indices": [2.104, 2.266, 2.306], "birefringence": 0.202, "reflectance_below_the_gap": 0.145, "electronic_polarisability_Å3_per_formula_unit": 12.0, "electronic_permittivity_tensor": [[5.32, 0, 0], [0, 5.13, 0], [0, 0, 4.43]], "born_charges_e": [{"site": "Bi", "mean": 4.63, "tensor": [[5.84, 0, 0], [0, 3.33, 0], [0, 0, 4.71]]}, {"site": "Cu", "mean": 0.32, "tensor": [[0.34, 0, 0], [0, 0.37, -0.06], [0, -0.08, 0.25]]}, {"site": "S", "mean": -1.27, "tensor": [[-2.09, 0, 0], [0, -1.49, 0], [0, 0, -0.23]]}, {"site": "F", "mean": -1.84, "tensor": [[-2.04, 0, 0], [0, -1.1, 0.77], [0, 0.22, -2.36]]}]}, "structure": {"cell": {"a": 3.864, "b": 12.629, "c": 7.251}, "sites": [["Bi", "4c", 0, 0.2607, 0.25], ["Cu", "4a", 0, 0, 0], ["S", "4c", 0, 0.913, 0.25], ["F", "8f", 0, 0.3142, 0.5604]], "relaxed_in": "r²SCAN", "starting_structure": "a calculated one from the Open Quantum Materials Database"}, "ground_state": {"method": "r²SCAN", "program": "dft", "energy_above_hull_meV_per_atom": 72, "magnetic_order": "none"}, "run_times": {"this_property": ["HSE06 single point (10 atoms, 24 k-points): 16 s on 16 vCPUs (Intel Xeon).", "HSE06 DFPT permittivity and Born charges with their ground state (10 atoms, 24 k-points, further k-points of its own for the field's response): 1.7 min on 16 vCPUs (Intel Xeon).", "Together these used 31 vCPU-minutes."]}}